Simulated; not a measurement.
{"formula": "YScCr2Si2C", "space_group": "Cm", "property": "magnetic moments under pressure", "method": {"name": "r²SCAN, from cells of slightly less and more volume with the shape and atoms relaxed, at 0 K", "program": "dft", "known_error": "In our tests of r²SCAN on three strongly magnetic metals, the net moment's fall with pressure was within 12% of the measured one in two of them, but three times too small in YFe₂, and in 29 crystals whose d ln m/d ln V was 1 or more, another meta-GGA found no magnetic order in half, and typically differed by a factor of two in the rest."}, "notes": ["The remaining notes are on the crystal's structure and ground state.", "r²SCAN puts the magnetic metals Cr, Fe and Co too low in energy beside many of their compounds, so one that has been made can seem unstable, most of all where that element is among its competing phases.", "r²SCAN can give a metal moments that are too large, or that the real one lacks, and can choose the wrong order."], "structure": {"cell": {"a": 10.531, "b": 3.779, "c": 6.822, "beta": 125.99}, "sites": [["Y", "2a", 0, 0, 0], ["Sc", "2a", 0.1382, 0, 0.5812], ["Cr", "2a", 0.3666, 0, 0.2146], ["Cr", "2a", 0.7769, 0, 0.3767], ["Si", "2a", 0.4322, 0, 0.62], ["Si", "2a", 0.7073, 0, 0.9597], ["C", "2a", 0.5749, 0, 0.308]], "relaxed_in": "r²SCAN", "starting_structure": "a calculated one from the Open Quantum Materials Database"}, "values": {"log_moment_slope_with_log_volume": 2.6, "hydrostatic_bulk_modulus_GPa": 107}, "ground_state": {"method": "r²SCAN", "program": "dft", "energy_above_hull_meV_per_atom": 38, "magnetic_order": "antiferromagnetic"}, "notes_on_the_results": {"notes": ["With 2% less and more volume (steps of 0.02 in ln V), and the shape and atoms relaxed, in the same magnetic order, the pressure changes by +2.23 and −2.06 GPa, which is a bulk modulus of 107 GPa. Each 1% of volume changes a by 0.34%, b by 0.41% and c by 0.32%, and the angles too.", "The integral of the spin density's size, which is 0.79 μB per atom, changes by −5.41% when squeezed and by +5.01% when stretched, so d ln m/d ln V is 2.60."]}, "run_times": {"this_property": ["r²SCAN relaxation in a fixed cell, 7 runs (14 atoms, 480 k-points, spin-polarised): from 44 s (2 steps) to 94 s (4 steps) on 16 vCPUs (AMD EPYC), summing to 7.7 min."]}}